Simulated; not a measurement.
{"formula": "Sr3CrTa2O9", "space_group": "P-3m1", "property": "band gap", "method": {"name": "HSE06, without phonons or spin–orbit coupling", "program": "dft", "known_error": "In our tests HSE06 and r²SCAN disagreed on which magnets are half-metals, as on Co₂MnSi and Co₂FeSi, and we have no test of one spin's gap against measurement."}, "notes": ["HSE06 exaggerates a metal's splitting of the spins, and can make a half-metal of one that really has no such gap, or no moments.", "The calculation keeps the crystal's symmetry, so it could miss a gap that needs orbitals or charges to order, or atoms to pair.", "Spin–orbit coupling, which is left out, can open a gap in a partly filled 4d or 5d shell.", "An atomic sphere holds only a third to three quarters of a 4d or 5d ion's spin.", "The remaining notes are on the crystal's structure and ground state.", "r²SCAN+U can choose the wrong magnetic order, or give one to a crystal that really has none."], "caution": "Some of these results are doubtful; see the notes after them.", "values": {"band_gap_eV": 0.0, "gap_of_one_spin_eV": 4.32, "sizes_of_the_largest_moments_within_atomic_spheres_μB": {"Cr": 2.28, "Ta": 0.15}}, "structure": {"cell": {"a": 5.618, "c": 6.896}, "sites": [["Sr", "1a", 0, 0, 0], ["Sr", "2d", "1/3", "2/3", 0.3406], ["Cr", "1b", 0, 0, 0.5], ["Ta", "2d", "1/3", "2/3", 0.8246], ["O", "3e", 0.5, 0, 0], ["O", "6i", 0.1659, 0.8341, 0.6661]], "relaxed_in": "r²SCAN+U (U = 1 eV on Cr)", "starting_structure": "a calculated one from the Alexandria database"}, "ground_state": {"method": "r²SCAN+U", "program": "dft", "energy_above_hull_meV_per_atom": 46, "band_gap_eV": 0.0, "band_gap_with_spin_orbit_eV": 0.0, "magnetic_order": "ferromagnetic"}, "notes_on_the_results": {"notes": ["Those differ slightly, which adds to the error of any difference between the runs, and can by itself fail a check.", "It is a half-metal in HSE06: the majority spin has a gap of 4.32 eV, with the Fermi level about 3.9 eV above the gap's lower edge.", "In r²SCAN+U it is a half-metal too.", "The remaining notes are on the crystal's structure and ground state.", "The lowest calculated mixture of competing phases rests on the fitted energy of Cr, with which that metal's compounds are usually off by 0.1 eV for each of its atoms, and seldom by over 0.3. Alloys and other metal-rich compounds of Cr are left out in r²SCAN+U, and one of them might lower the mixture.", "The Cr ions lie on a symmetry axis and, by a rough count from the net moment, may have their d level partly filled. Uniform strains that split it led to no clearly lower state, but no run started from a Jahn–Teller distortion that alternates from ion to ion. So r²SCAN+U could have missed a gap that needs such a distortion, or an order of the orbitals or charges.", "The ground state's Fermi level lies about 0.9 eV above a gap of about 1.9 eV, with 1 electron between them for every 15 atoms.", "The crystal comes out as a metal with its U, which suits insulators: a U favours moments, and an order of charges or orbitals that would open a gap can be missed."]}, "run_times": {"this_property": ["HSE06 single point with band energies, 2 runs (15 atoms, 100 k-points, bands at 5 k-points, spin-polarised): 75 s to 2.2 min each on 16 vCPUs (AMD EPYC).", "PBEsol+U single point (15 atoms, 18 k-points, spin-polarised): 9 s on 4 vCPUs (AMD EPYC).", "PBEsol+U search for the lowest filling of the orbitals (15 atoms, 18 k-points, spin-polarised, light settings): 2.1 min on 4 vCPUs (AMD EPYC).", "PBEsol+U single point, 3 runs (15 atoms, 18 k-points, spin-polarised): 7 to 16 s each on 4 vCPUs (AMD EPYC), summing to 34 s.", "Together these used 67 vCPU-minutes."]}}